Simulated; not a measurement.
{"subject": "Diffusion of Nb in place of Si, with one Si vacancy, along the Σ11 (113)[1-10] symmetric tilt boundary of NiSi2 (fluorite)", "series": ["Vacancies, alone or with a guest, diffusing along the Σ11 (113)[1-10] symmetric tilt boundary of NiSi2 (fluorite), in which the moving element changes", "Diffusion of Nb in place of Si, with one Si vacancy, along grain boundaries of NiSi2 (fluorite), in which the boundary changes"], "method": "Plane-wave PAW r²SCAN, at a cutoff of 480 eV, with no spin–orbit coupling, zero-point energy, tunnelling or entropy. The periodic cell has 126 sites and one defect, 8.5 Å from its images. Its size is fixed, as are the atoms at its second boundary, 11.7 Å away. The perfect crystal's cell has 96 sites, and meshes that are about as dense. A learned potential proposed the defect's forms and the hops between them, some of several atoms at once, within about 4.5 Å of the boundary. An optimiser of ours then relaxed on r²SCAN's forces the forms that might be lowest, and the forms and saddles of the lowest routes, aiming at 0.03 eV/Å, on 5 k-points and with a Gaussian smearing of 0.25 eV. Those runs had no spin. It passed by those of the host's hops that the potential, corrected by the case's DFT results, put about 0.3 eV or more under their route's top. Hops in which atoms pass from site to site in a ring round the cell, or that take an antisite about half its width from the rest of the defect, were left out. Each relaxed hop was traced from end to end, in steps that move no atom by more than about 1 Å, so a short one may have no points but its ends and its top. No frequencies were calculated. Each energy is a single point on 35 k-points, with a search for lower electronic states, extrapolated from a smearing of 0.15 eV. There the program solves a few k-points and interpolates to the rest, and the search's trials take a coarser mesh. The other methods are such single points on r²SCAN's deciding structures, on 35 k-points, scaled to their own volume of NiSi2: PBEsol (360 eV, lengths × 1.0007) and RPBE (360 eV, lengths × 1.0174). Lengths, charges and moments are r²SCAN's. A route is a chain of hops that carries Nb on without end, at least partly along the named direction, and its migration barrier is its highest point over that defect's lowest form. A guest and its vacancy or extra atom travel together, within about half the cell's width, so routes on which they part are left out. Of the host's atoms only Si was sent from site to site, so forms and routes with antisites weren't sought, though any that turned up count. They could raise or lower the barrier. Each migration barrier counts from the lowest state in its own cell, so where the boundary binds the mover it can have a higher one than the crystal and still carry more.", "known_errors": "In random cases without a gap, a second search, twice as hard and on another potential, changed the easiest direction's value by 0.03 eV on average (2% of the mean value), and by over 0.1 eV in 4 of 32, and the other direction's by 0.02 eV on average (1% of the mean value), and by over 0.1 eV in 3 of 32. In tests, mostly of metals' grain boundaries, a new search in a cell of about twice the area changed the easiest direction's value by 0.15 eV on average (8% of the mean value), and by over 0.1 eV in 7 of 12, and the other direction's by 0.13 eV on average (6% of the mean value), and by over 0.1 eV in 3 of 11. One ordered boundary or interface at 0 K isn't a real one, which is more disordered and has many routes. ", "lab_check": "Too few measurements could be compared to pass or fail our migration barriers in conducting compounds. The mean error of r²SCAN was 1.56 eV for 3 loosely measured activation energies of guests in films of TiN (205% of their size, with all of ours too high). Such measurements disagree widely, and a film may have open gaps between its grains.", "clean_boundary": {"method": "r²SCAN", "crystal": "fluorite", "sigma": 11, "disorientation_deg": 50.48, "energy_J_m2": 0.734, "excess_volume_A": 0.31, "work_of_separation_J_m2": 2.15, "roomiest_hole_radius_A": 2.31, "roomiest_hole_radius_in_the_bulk_A": 2.33, "repeat_in_coincidence_cells": 1, "found_by": "A search of 2,707 trials on interatomic potentials, ranked by the learned PET-MAD, varied the grains' slide, the boundary's number of atoms and its repeat, at the crystal's composition. r²SCAN relaxed the lowest candidates, and this is the lowest of those that ended soundly, or the simplest that ties with it.", "parted_faces": "That work of separation is to the faces that its cut leaves. "}, "in_the_perfect_crystal": [{"defect": "Nb in place of Si, with one Si vacancy", "searched": {"PET-MAD": {"starts": 109, "forms": 13, "paths": 64}, "r²SCAN": {"forms": 3, "paths": 2, "further_tops_looked_at": 1}}, "forms": [{"form": "A", "Nb": {"neighbours_A": {"Si": [2.48, 2.48, 2.48, 2.48, 2.48, 2.48], "Ni": [2.79, 2.79, 2.79, 2.79, 2.79, 2.79]}, "next_atom_beyond_those_A": 4.38, "Voronoi_volume_A3": 13.9, "from_the_nearest_Si_site_A": 2.33, "Bader_charge_e": 0.95}, "emptiest_Si_site_before_it_was_emptied": {"neighbours_A": {"Ni": [2.33, 2.33, 2.33, 2.33], "Si": [2.69, 2.69, 2.69, 2.69, 2.69, 2.69]}, "next_atom_beyond_those_A": 3.81, "Voronoi_volume_A3": 14.0}, "nearest_atom_to_that_site_now_A": 2.33, "Nb_to_that_A": 2.33, "over_the_lowest_form_eV": {"r²SCAN": 0.0}}, {"form": "B", "Nb": {"neighbours_A": {"Ni": [2.4, 2.45, 2.45, 2.47], "Si": [2.7, 2.7, 2.72, 2.72, 2.72, 2.73]}, "next_atom_beyond_those_A": 3.83, "Voronoi_volume_A3": 15.0, "from_the_nearest_Si_site_A": 0.03, "Bader_charge_e": 1.19}, "emptiest_Si_site_before_it_was_emptied": {"neighbours_A": {"Ni": [2.33, 2.33, 2.33, 2.33], "Si": [2.69, 2.69, 2.69, 2.69, 2.69, 2.69]}, "next_atom_beyond_those_A": 3.81, "Voronoi_volume_A3": 14.0}, "nearest_atom_to_that_site_now_A": 2.42, "Nb_to_that_A": 3.78, "over_the_lowest_form_eV": {"r²SCAN": 0.54}}, {"form": "C", "Nb": {"neighbours_A": {"Ni": [2.41, 2.41, 2.49, 2.49], "Si": [2.72, 2.73, 2.73, 2.73, 2.84]}, "next_atom_beyond_those_A": 3.62, "Voronoi_volume_A3": 16.7, "from_the_nearest_Si_site_A": 0.18, "Bader_charge_e": 1.23}, "emptiest_Si_site_before_it_was_emptied": {"neighbours_A": {"Ni": [2.33, 2.33, 2.33, 2.33], "Si": [2.69, 2.69, 2.69, 2.69, 2.69, 2.69]}, "next_atom_beyond_those_A": 3.81, "Voronoi_volume_A3": 14.0}, "nearest_atom_to_that_site_now_A": 2.43, "Nb_to_that_A": 2.51, "over_the_lowest_form_eV": {"r²SCAN": 0.83}}], "main_hops": [{"hop": 1, "between_forms": ["C", "C"], "atoms_that_move_A": [["Nb", 2.32]], "Nb_at_the_top": {"neighbours_A": {"Ni": [2.35, 2.35]}, "next_atom_beyond_those_A": 2.84, "Voronoi_volume_A3": 17.9, "Bader_charge_e": 1.25, "moment_muB": 0.75}, "top_over_its_two_ends_eV": {"r²SCAN": [0.53, 0.53]}, "top_over_the_lowest_form_eV": {"r²SCAN": 1.37}}, {"hop": 2, "between_forms": ["B", "C"], "atoms_that_move_A": [["Si", 2.51]], "Si_at_the_top": {"neighbours_A": {"Ni": [2.19, 2.22]}, "next_atom_beyond_those_A": 2.56, "Voronoi_volume_A3": 17.2, "Bader_charge_e": 0.33}, "top_over_its_two_ends_eV": {"r²SCAN": [1.21, 0.92]}, "top_over_the_lowest_form_eV": {"r²SCAN": 1.75}}], "lowest_route_in_any_direction": {"hops_in_a_repeat": 10, "repeat_A": 5.38, "highest_hop": 2, "migration_barrier_eV": {"r²SCAN": 1.75, "PBEsol": 1.55, "RPBE": 1.63}}}], "at_the_boundary": [{"defect": "Nb in place of Si, with one Si vacancy", "searched": {"PET-MAD": {"starts": 538, "forms": 259, "paths": 837}, "r²SCAN": {"forms": 35, "paths": 20, "further_tops_looked_at": 30}}, "forms": [{"form": "A", "Nb": {"height_A": 0.0, "neighbours_A": {"Ni": [2.49, 2.65, 2.65, 2.81, 2.81], "Si": [2.76, 2.82, 2.82, 2.88, 2.93, 2.93, 3.19, 3.19]}, "next_atom_beyond_those_A": 3.95, "Voronoi_volume_A3": 17.5, "from_the_nearest_Si_site_A": 0.5, "Bader_charge_e": 1.31}, "emptiest_Si_site_before_it_was_emptied": {"height_A": 0.0, "neighbours_A": {"Ni": [2.37, 2.37, 2.4], "Si": [2.4, 2.45, 2.66, 2.66]}, "next_atom_beyond_those_A": 3.23, "Voronoi_volume_A3": 14.8}, "nearest_atom_to_that_site_now_A": 1.59, "Nb_to_that_A": 4.3, "host_atoms_well_off_their_sites": 3, "over_the_lowest_form_eV": {"r²SCAN": 0.0}}, {"form": "B", "Nb": {"height_A": 0.03, "neighbours_A": {"Si": [2.49, 2.72, 2.75, 2.78, 2.81, 3.21, 3.22, 3.25], "Ni": [2.56, 2.65, 2.71, 2.86, 2.92]}, "next_atom_beyond_those_A": 3.93, "Voronoi_volume_A3": 16.7, "from_the_nearest_Si_site_A": 0.49, "Bader_charge_e": 1.22}, "emptiest_Si_site_before_it_was_emptied": {"height_A": 1.33, "neighbours_A": {"Ni": [2.34, 2.35, 2.38, 2.41], "Si": [2.6, 2.66, 2.66, 2.74, 2.76]}, "next_atom_beyond_those_A": 3.23, "Voronoi_volume_A3": 14.8}, "nearest_atom_to_that_site_now_A": 2.36, "Nb_to_that_A": 2.8, "over_the_lowest_form_eV": {"r²SCAN": 1.35}}, {"form": "C", "Nb": {"height_A": 2.1, "neighbours_A": {"Ni": [2.43, 2.44, 2.45, 2.45], "Si": [2.6, 2.67, 2.73, 2.73, 2.74, 2.75]}, "next_atom_beyond_those_A": 3.76, "Voronoi_volume_A3": 14.9, "from_the_nearest_Si_site_A": 0.07, "Bader_charge_e": 1.22}, "emptiest_Si_site_before_it_was_emptied": {"height_A": 0.0, "neighbours_A": {"Ni": [2.37, 2.37, 2.4], "Si": [2.4, 2.45, 2.66, 2.66]}, "next_atom_beyond_those_A": 3.23, "Voronoi_volume_A3": 14.8}, "nearest_atom_to_that_site_now_A": 1.63, "Nb_to_that_A": 4.16, "host_atoms_well_off_their_sites": 3, "over_the_lowest_form_eV": {"r²SCAN": 1.83}}, {"form": "D", "Nb": {"height_A": 0.52, "neighbours_A": {"Si": [2.45, 2.56, 2.7, 2.7, 2.71, 2.77, 3.1], "Ni": [2.7, 2.8, 2.81, 2.82, 3.1]}, "next_atom_beyond_those_A": 3.27, "Voronoi_volume_A3": 15.5, "from_the_nearest_Si_site_A": 1.44, "Bader_charge_e": 1.09}, "emptiest_Si_site_before_it_was_emptied": {"height_A": 2.09, "neighbours_A": {"Ni": [2.33, 2.34, 2.36, 2.38], "Si": [2.54, 2.6, 2.71, 2.74, 2.76, 2.85]}, "next_atom_beyond_those_A": 3.77, "Voronoi_volume_A3": 14.1}, "nearest_atom_to_that_site_now_A": 2.34, "Nb_to_that_A": 2.55, "host_atoms_well_off_their_sites": 3, "over_the_lowest_form_eV": {"r²SCAN": 1.97}}, {"form": "E", "Nb": {"height_A": 1.21, "neighbours_A": {"Ni": [2.43, 2.51, 2.51, 2.53], "Si": [2.56, 2.66, 2.74, 2.8, 2.82]}, "next_atom_beyond_those_A": 3.46, "Voronoi_volume_A3": 16.7, "from_the_nearest_Si_site_A": 0.2, "Bader_charge_e": 1.22}, "emptiest_Si_site_before_it_was_emptied": {"height_A": 0.0, "neighbours_A": {"Ni": [2.37, 2.37, 2.4], "Si": [2.4, 2.45, 2.66, 2.66]}, "next_atom_beyond_those_A": 3.23, "Voronoi_volume_A3": 14.8}, "nearest_atom_to_that_site_now_A": 1.69, "Nb_to_that_A": 3.1, "host_atoms_well_off_their_sites": 1, "over_the_lowest_form_eV": {"r²SCAN": 1.99}}], "main_hops": [{"hop": 1, "between_forms": ["B", "E"], "atoms_that_move_A": [["Nb", 2.66], ["Si", 1.03]], "Nb_at_the_top": {"height_A": 0.93, "neighbours_A": {"Ni": [2.42, 2.47, 2.95], "Si": [2.61, 2.7, 2.71, 2.83, 2.9, 2.97]}, "next_atom_beyond_those_A": 3.11, "Voronoi_volume_A3": 17.2, "Bader_charge_e": 1.22}, "top_over_its_two_ends_eV": {"r²SCAN": [1.06, 0.41]}, "top_over_the_lowest_form_eV": {"r²SCAN": 2.41}}, {"hop": 2, "between_forms": ["one that isn't listed", "one that isn't listed"], "atoms_that_move_A": [["Nb", 2.41]], "Nb_at_the_top": {"height_A": 0.92, "neighbours_A": {"Ni": [2.42, 2.47, 2.93], "Si": [2.61, 2.69, 2.71, 2.82, 2.91, 2.96]}, "next_atom_beyond_those_A": 3.12, "Voronoi_volume_A3": 17.1, "Bader_charge_e": 1.23}, "top_over_the_lowest_form_eV": {"r²SCAN": 2.41}}, {"hop": 3, "between_forms": ["one that isn't listed", "one that isn't listed"], "atoms_that_move_A": [["Si", 2.11]], "Si_at_the_top": {"height_A": 0.86, "neighbours_A": {"Ni": [2.23, 2.3]}, "next_atom_beyond_those_A": 2.71, "Voronoi_volume_A3": 18.5, "Bader_charge_e": 0.27}, "top_over_the_lowest_form_eV": {"r²SCAN": 3.59}}, {"hop": 4, "between_forms": ["one that isn't listed", "one that isn't listed"], "atoms_that_move_A": [["Nb", 2.33]], "Nb_at_the_top": {"height_A": 1.72, "neighbours_A": {"Ni": [2.37, 2.38], "Si": [2.57, 2.77, 2.91, 2.94]}, "next_atom_beyond_those_A": 3.01, "Voronoi_volume_A3": 18.3, "Bader_charge_e": 1.21, "moment_muB": 0.49}, "top_over_the_lowest_form_eV": {"r²SCAN": 3.66}}, {"hop": 5, "between_forms": ["D", "C"], "atoms_that_move_A": [["Nb", 2.57]], "Nb_at_the_top": {"height_A": 1.42, "neighbours_A": {"Ni": [2.38, 2.49, 2.57], "Si": [2.44, 2.59, 2.62]}, "next_atom_beyond_those_A": 2.99, "Voronoi_volume_A3": 17.0, "Bader_charge_e": 1.12}, "top_over_its_two_ends_eV": {"r²SCAN": [1.72, 1.86]}, "top_over_the_lowest_form_eV": {"r²SCAN": 3.7}}], "lowest_route_along_[1-10]": {"hops_in_a_repeat": 19, "repeat_A": {"[1-10]": 3.81, "[33-2]": 0.0}, "highest_hop": 2, "migration_barrier_eV": {"r²SCAN": 2.41, "PBEsol": 2.16, "RPBE": 1.99}}, "lowest_route_along_[33-2]": {"highest_hop": 5, "migration_barrier_eV": {"r²SCAN": 3.7, "PBEsol": 3.43, "RPBE": 3.11}}}], "result": {"in the perfect crystal": {"migration_barrier_eV": {"r²SCAN": 1.75, "PBEsol": 1.55, "RPBE": 1.63}}, "along [1-10]": {"migration_barrier_eV": {"r²SCAN": 2.41, "PBEsol": 2.16, "RPBE": 1.99}}, "along [33-2]": {"migration_barrier_eV": {"r²SCAN": 3.7, "PBEsol": 3.43, "RPBE": 3.11}}, "segregation_energy_eV_negative_if_bound": {"r²SCAN": -1.57, "PBEsol": -1.56, "RPBE": -1.31}, "easiest_top_over_the_lowest_state_in_the_perfect_crystal_eV": {"r²SCAN": 0.85, "PBEsol": 0.6, "RPBE": 0.67}, "easiest_direction_less_the_perfect_crystal_eV": {"r²SCAN": 0.66, "PBEsol": 0.61, "RPBE": 0.36}, "agreement": "The methods agree on the sign. In r²SCAN, PBEsol and RPBE the migration barrier is higher along the boundary. They span 0.30 eV, or 45% of the largest.", "with_the_segregation_energy_counted": {"about": "That difference plus the segregation energy is the change in the activation energy of the flux that this defect carries, while it's dilute and in equilibrium with the perfect crystal. A strongly bound one soon fills its sites, and then gains less. Another defect may carry more.", "easiest_direction_less_the_perfect_crystal_eV": {"r²SCAN": -0.91, "PBEsol": -0.95, "RPBE": -0.96}, "agreement": "The methods agree on the sign. In r²SCAN, PBEsol and RPBE that flux has a lower activation energy along the boundary. They span 0.05 eV, or 5% of the largest."}, "log10_rates": {"about": "The common logarithm of (kT/h) exp(−E/kT), per second, with that migration barrier as E. The prefactor is assumed, and entropies and correlation are left out, so it may be off by a few powers of ten. It's for a defect that is already there.", "at_100_C": {"easiest direction": {"r²SCAN": -19.7, "PBEsol": -16.3, "RPBE": -14.0, "spread": 5.7}, "perfect crystal": {"r²SCAN": -10.7, "PBEsol": -8.0, "RPBE": -9.1, "spread": 2.7}}, "at_400_C": {"easiest direction": {"r²SCAN": -4.9, "PBEsol": -3.0, "RPBE": -1.8, "spread": 3.1}, "perfect crystal": {"r²SCAN": 0.0, "PBEsol": 1.5, "RPBE": 0.9, "spread": 1.5}}}}, "structures": {"of": "Nb in place of Si, with one Si vacancy, at the boundary, relaxed in r²SCAN", "cell_A": [[5.7128, -6.3158, 0.0], [5.7128, 6.3158, 0.0], [0.0, 0.0, 23.3645]], "boundary_at_z_A": 11.68, "symbols": "Ni Ni Ni Ni Ni Ni Ni Ni Ni Si Si Si Si Si Si Si Si Si Si Si Si Ni Ni Ni Ni Ni Ni Ni Ni Ni Ni Ni Ni Ni Ni Ni Ni Ni Ni Ni Ni Ni Ni Ni Ni Ni Ni Ni Ni Ni Ni Ni Ni Ni Si Si Si Si Si Si Si Si Si Si Si Si Si Si Si Si Si Si Si Si Si Si Si Si Si Si Si Si Si Si Si Si Si Si Si Si Si Si Si Si Si Si Si Si Si Si Si Si Si Si Si Si Si Si Si Si Si Si Si Si Si Si Si Si Si Si Si Si Si Si Nb", "lowest_form_A": [[1.74, 0.5, 0.0], [1.96, 3.96, 1.94], [1.96, 3.96, 21.42], [5.55, 0.5, 0.0], [5.77, 3.96, 1.94], [5.77, 3.96, 21.42], [9.36, 0.5, 0.0], [9.58, 3.96, 1.94], [9.58, 3.96, 21.42], [1.29, 2.95, 0.0], [3.23, 4.45, 0.0], [5.58, 6.23, 1.33], [5.58, 6.23, 22.03], [5.1, 2.95, 0.0], [7.04, 4.45, 0.0], [9.38, 6.23, 1.33], [9.38, 6.23, 22.03], [8.91, 2.95, 0.0], [10.85, 4.45, 0.0], [13.19, 6.23, 1.33], [13.19, 6.23, 22.03], [3.79, 1.08, 3.36], [3.81, 4.6, 5.16], [1.9, 1.71, 6.58], [1.91, 5.23, 8.34], [3.76, 2.36, 9.78], [3.81, 5.86, 11.68], [3.75, 2.36, 13.59], [1.9, 5.23, 15.03], [1.9, 1.71, 16.78], [3.81, 4.59, 18.21], [3.79, 1.08, 20.0], [7.6, 1.08, 3.36], [7.62, 4.59, 5.15], [5.71, 1.71, 6.56], [5.71, 5.21, 8.36], [7.62, 2.3, 9.8], [7.52, 5.69, 11.68], [7.62, 2.3, 13.57], [5.71, 5.2, 15.0], [5.7, 1.71, 16.8], [7.61, 4.59, 18.21], [7.6, 1.08, 20.01], [11.41, 1.08, 3.37], [11.42, 4.59, 5.16], [9.51, 1.72, 6.56], [9.51, 5.22, 8.36], [11.49, 2.34, 9.69], [11.33, 5.59, 11.68], [11.49, 2.33, 13.68], [9.5, 5.22, 15.0], [9.5, 1.72, 16.81], [11.42, 4.59, 18.2], [11.41, 1.08, 20.0], [1.87, 1.62, 2.1], [3.84, 3.44, 3.07], [1.9, 5.13, 3.88], [1.9, 0.53, 4.59], [3.8, 2.28, 5.38], [1.91, 4.02, 6.34], [3.82, 5.78, 7.14], [3.82, 1.18, 7.86], [1.92, 2.91, 8.67], [3.78, 4.72, 9.63], [-0.01, 0.15, 10.38], [4.4, 3.42, 11.68], [-0.01, 0.15, 12.98], [3.78, 4.72, 13.74], [1.92, 2.91, 14.7], [3.81, 1.18, 15.51], [3.81, 5.78, 16.23], [1.91, 4.02, 17.02], [3.8, 2.28, 17.99], [1.89, 0.53, 18.77], [1.9, 5.13, 19.49], [3.84, 3.43, 20.29], [1.86, 1.62, 21.27], [5.67, 1.62, 2.1], [7.64, 3.44, 3.07], [5.71, 5.12, 3.87], [5.7, 0.53, 4.59], [7.6, 2.28, 5.37], [5.72, 4.02, 6.36], [7.61, 5.76, 7.14], [7.61, 1.18, 7.85], [7.61, 4.63, 9.63], [3.79, 0.09, 10.43], [5.7, 2.86, 8.68], [6.83, 3.36, 11.68], [3.78, 0.08, 12.94], [7.61, 4.63, 13.74], [5.7, 2.86, 14.69], [7.6, 1.18, 15.52], [7.61, 5.76, 16.23], [5.71, 4.02, 17.01], [7.6, 2.28, 17.99], [5.7, 0.53, 18.78], [5.71, 5.12, 19.49], [7.64, 3.44, 20.29], [5.67, 1.62, 21.27], [9.48, 1.62, 2.1], [11.45, 3.44, 3.08], [9.52, 5.12, 3.87], [9.51, 0.53, 4.58], [11.42, 2.28, 5.38], [9.52, 4.03, 6.36], [11.41, 5.77, 7.14], [11.41, 1.16, 7.81], [9.52, 2.86, 8.67], [11.42, 4.64, 9.58], [7.51, 0.03, 10.42], [8.97, 1.86, 11.68], [11.01, 3.23, 11.68], [7.51, 0.03, 12.95], [11.41, 4.64, 13.78], [9.51, 2.86, 14.7], [11.4, 1.15, 15.56], [11.41, 5.77, 16.22], [9.51, 4.03, 17.01], [11.42, 2.28, 17.99], [9.51, 0.53, 18.78], [9.52, 5.12, 19.49], [11.45, 3.44, 20.29], [9.48, 1.62, 21.27], [1.99, 1.85, 11.68]], "top_of_the_easiest_route_A": [[1.74, 0.5, 0.0], [1.96, 3.96, 1.94], [1.96, 3.96, 21.42], [5.55, 0.5, 0.0], [5.77, 3.96, 1.94], [5.77, 3.96, 21.42], [9.36, 0.5, 0.0], [9.58, 3.96, 1.94], [9.58, 3.96, 21.42], [1.29, 2.95, 0.0], [3.23, 4.45, 0.0], [5.58, 6.23, 1.33], [5.58, 6.23, 22.03], [5.1, 2.95, 0.0], [7.04, 4.45, 0.0], [9.38, 6.23, 1.33], [9.38, 6.23, 22.03], [8.91, 2.95, 0.0], [10.85, 4.45, 0.0], [13.19, 6.23, 1.33], [13.19, 6.23, 22.03], [3.74, 1.07, 3.37], [3.75, 4.56, 5.16], [1.79, 1.67, 6.59], [1.76, 5.15, 8.32], [3.79, 2.22, 9.63], [3.48, 5.4, 11.49], [4.11, 2.36, 13.53], [1.99, 5.25, 15.08], [1.99, 1.76, 16.77], [3.86, 4.63, 18.23], [3.82, 1.1, 20.01], [7.57, 1.06, 3.36], [7.56, 4.56, 5.15], [5.64, 1.67, 6.54], [5.62, 5.2, 8.35], [7.37, 2.32, 9.89], [7.62, 5.78, 11.69], [7.84, 2.27, 13.68], [5.75, 5.3, 14.96], [5.77, 1.77, 16.81], [7.64, 4.63, 18.2], [7.63, 1.1, 20.02], [11.36, 1.07, 3.38], [11.35, 4.55, 5.13], [9.41, 1.66, 6.62], [9.42, 5.1, 8.35], [11.3, 2.24, 9.93], [11.3, 5.82, 11.68], [11.66, 2.67, 13.69], [9.57, 5.26, 15.05], [9.61, 1.76, 16.84], [11.47, 4.63, 18.24], [11.46, 1.1, 20.0], [1.83, 1.62, 2.1], [3.82, 3.42, 3.07], [1.85, 5.1, 3.88], [1.84, 0.51, 4.6], [3.72, 2.25, 5.38], [1.82, 3.97, 6.33], [3.7, 5.72, 7.14], [3.72, 1.05, 7.76], [1.77, 2.79, 8.71], [3.67, 4.49, 9.47], [3.21, 3.15, 11.62], [-0.16, -0.13, 10.48], [3.88, 4.71, 13.69], [2.16, 2.96, 14.71], [3.91, 1.22, 15.49], [3.9, 5.82, 16.24], [1.97, 4.06, 17.05], [3.87, 2.32, 18.0], [1.94, 0.56, 18.75], [1.94, 5.15, 19.5], [3.85, 3.45, 20.29], [1.89, 1.63, 21.27], [5.64, 1.62, 2.1], [7.63, 3.42, 3.07], [5.66, 5.11, 3.87], [5.66, 0.5, 4.57], [7.55, 2.25, 5.37], [5.66, 3.99, 6.33], [7.53, 5.72, 7.14], [7.5, 1.13, 7.92], [5.63, 2.87, 8.59], [7.49, 4.64, 9.66], [3.7, 0.04, 10.33], [5.39, 1.79, 11.3], [8.26, 3.33, 11.73], [3.75, 0.13, 13.01], [7.66, 4.66, 13.75], [5.91, 2.94, 14.69], [7.7, 1.18, 15.61], [7.65, 5.82, 16.2], [5.75, 4.09, 16.98], [7.68, 2.31, 18.01], [5.74, 0.57, 18.79], [5.75, 5.15, 19.5], [7.65, 3.46, 20.29], [5.69, 1.63, 21.28], [9.46, 1.62, 2.1], [11.44, 3.41, 3.06], [9.46, 5.11, 3.87], [9.46, 0.51, 4.61], [11.32, 2.24, 5.4], [9.45, 3.95, 6.35], [11.32, 5.71, 7.11], [11.31, 1.14, 7.93], [9.38, 2.78, 8.75], [11.33, 4.61, 9.62], [7.47, 0.03, 10.38], [10.69, 3.53, 11.74], [12.74, 1.73, 11.76], [7.63, 0.08, 12.99], [11.49, 4.89, 13.8], [9.66, 2.93, 14.78], [11.51, 1.24, 15.45], [11.49, 5.81, 16.26], [9.57, 4.07, 17.06], [11.51, 2.32, 17.99], [9.56, 0.56, 18.79], [9.54, 5.14, 19.5], [11.47, 3.45, 20.3], [9.52, 1.63, 21.27], [-1.17, 1.01, 12.6]]}, "run_times": ["search for forms and paths on the learned potential PET-MAD (125 atoms): 7,931 s on 16 vCPUs (AMD EPYC).", "r²SCAN relaxations of forms, paths and saddles in the DFT code, 19 runs (125 atoms): 16 to 160 s each on one H100.", "force constants on the learned potential PET-MAD, from which DFT's optimiser starts, 14 runs (125 atoms): 30 to 260 s each on 8 vCPUs (AMD EPYC, Intel Xeon).", "search for forms and paths on the learned potential PET-MAD, 15 runs (95 to 125 atoms): 3 to 1,975 s each on 8 vCPUs (AMD EPYC, Intel Xeon).", "r²SCAN single point, with a search for lower electronic states, in the DFT code, 11 runs (95 to 125 atoms): 30 to 57 s each on one H100.", "PBEsol stresses of the perfect crystal, for its lattice, in the DFT code (3 atoms): 6 s on 16 vCPUs (AMD EPYC).", "PBEsol single point, with a search for lower electronic states, in the DFT code, 9 runs (95 to 126 atoms): 209 to 431 s each on 8 vCPUs (AMD EPYC, AMD EPYC 9755).", "RPBE stresses of the perfect crystal, for its lattice, in the DFT code (3 atoms): 6 s on 16 vCPUs (AMD EPYC).", "RPBE single point, with a search for lower electronic states, in the DFT code, 9 runs (95 to 126 atoms): 197 to 538 s each on 8 vCPUs (AMD EPYC, AMD EPYC 9755).", "r²SCAN single point, with a search for lower electronic states, in the DFT code (126 atoms): 26 s on one H200.", "r²SCAN relaxations of forms, paths and saddles in the DFT code, 4 runs (95 atoms): 285 to 420 s each on 8 vCPUs (AMD EPYC 9755).", "r²SCAN single point, with a search for lower electronic states, in the DFT code, 5 runs (95 to 96 atoms): 488 to 615 s each on 8 vCPUs (AMD EPYC, AMD EPYC 9755).", "r²SCAN single point, with a search for lower electronic states, in the DFT code, in which at least one calculation stopped for want of memory (95 atoms): 866 s on 8 vCPUs (AMD EPYC 9755)."]}